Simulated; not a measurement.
{"formula": "Mo3S2Se2", "space_group": "R-3", "property": "random alloy", "of": {"alloy": "Mo3(S1-xSex)4", "x": 0.5}, "method": {"name": "r²SCAN on a special quasirandom cell of 84 atoms, at 0 K and without the entropy of mixing", "program": "The DFT code, and icet 4.0 for the arrangement", "known_error": "We have no test on such alloys, and in our tests on eight alloys of two metals, the mixing energy missed the measured or fitted one by 17 meV per atom on average, and by 48 in Cu–Au."}, "notes": ["Neither end member was found to have moments, and the cell was calculated without spin.", "The distances are means over each shared site's 3 or 4 nearest atoms.", "S is spread evenly over 2 kinds of site, though real atoms may prefer one.", "The formation energy is relative to bcc Mo, orthorhombic S₈ and trigonal Se."], "structure": {"cell": {"a": 9.52, "c": 11.089}, "sites": [["Mo", "18f", 0.014, 0.1689, 0.3942], [{"S": 0.5, "Se": 0.5}, "6c", 0, 0, 0.2195], [{"S": 0.5, "Se": 0.5}, "18f", 0.0162, 0.3777, 0.2498]], "relaxed_in": "r²SCAN", "starting_structure": "one between the relaxed Mo3S4 and Mo3Se4, both begun in the structure of Mo3S4, which is a measured one from the Crystallography Open Database"}, "values": {"mixing_energy_meV_per_atom": 4.4, "interaction_parameter_eV_per_shared_site": 0.031, "formation_energy_eV_per_atom": -0.691, "density_g_per_cm3": 5.84, "volume_Å3_per_atom": 20.72, "volume_above_vegards_law_percent": 0.1, "mean_nearest_neighbour_distances_Å": {"Mo–S": 2.45, "Mo–Se": 2.58}}, "ground_state": {"method": "r²SCAN", "program": "dft", "energy_above_hull_meV_per_atom": 50}, "notes_on_the_results": {"notes": ["Among measured and predicted phases the hull is of Mo3Se4S2 (Cmcm), MoS2 (P6_3/mmc) and Mo, and lies 46 meV per atom below the end members in this structure, from which the mixing energy is taken.", "The mixing energy takes the end members on the cell's own k-points, and would be 4.5 meV per atom with them on their usual meshes. In our tests on small cells of metals, the k-points left errors of up to 4 meV per atom in the mixing energy.", "The structure is the supercell's average, in Mo3S4's symmetry, and the atoms lie up to 0.20 Å from its sites. A learned potential took the relaxation's first steps, and DFT finished it.", "Another structure of this formula, one from the Materials Project in space group P1, lies 8 meV per atom below the crystal. That structure has a formation energy of −0.698 eV per atom and 20.3 Å³ per atom, and is listed with 14 atoms in its primitive cell. On its own mesh of k-points, that structure's gap is zero in r²SCAN (a full calculation may find another magnetic order, and a gap that differs by about 1 eV)."]}, "run_times": {"this_property": ["r²SCAN single point, 2 runs (14 atoms): 11 s (54 k-points, spin-polarised) and 12 s (128 k-points, light settings) on 4 vCPUs.", "r²SCAN single point, 9 runs: from 4 s to 13 s (both of those: 14 atoms, 128 k-points, spin-polarised, light settings) on 16 vCPUs (AMD EPYC), summing to 61 s.", "r²SCAN relaxation (14 atoms, 160 k-points, 7 steps): 12 s on 16 vCPUs (Intel Xeon).", "r²SCAN single point with band energies (14 atoms, 196 k-points, bands at 148 k-points): 8 s on 16 vCPUs (AMD EPYC).", "The learned potential PET-MAD, first guess at the structure, which DFT may not use (14 atoms): 16 s on 4 vCPUs (Intel Xeon).", "r²SCAN single point, 5 runs (14 atoms): from 12 s (48 k-points) to 23 s (32 k-points, spin-polarised) on 4 vCPUs (Intel Xeon), summing to 84 s.", "r²SCAN single point, 12 runs: from 9 s (14 atoms, 108 k-points, spin-polarised, light settings) to 5.5 min (84 atoms, 60 k-points) on 16 vCPUs (Intel Xeon), summing to 12 min.", "r²SCAN relaxation, 3 runs: from 30 s (14 atoms, 128 k-points, spin-polarised, 6 steps) to 3.7 min (84 atoms, 2×2×2 k-mesh, 11 steps) on 16 vCPUs (Intel Xeon), summing to 4.8 min.", "r²SCAN single point with band energies (14 atoms, 160 k-points, bands at 136 k-points): 24 s on 16 vCPUs (Intel Xeon).", "r²SCAN single point with band energies (14 atoms, 6 k-points, bands at 7 k-points): 9 s on 4 vCPUs (Intel Xeon).", "The learned potential PET-MAD, relaxations of the shaken end members, with the choice of their supercell (84 atoms): 53 s on 4 vCPUs (Intel Xeon).", "HSE06 single point with band energies, 3 runs (14 atoms, bands at 7 k-points): from 28 s (54 k-points) to 1.7 min (6 k-points) on 16 vCPUs (Intel Xeon), summing to 3.4 min.", "icet and the learned potential PET-MAD, search for a special quasirandom structure, and its relaxation to start DFT from (84 atoms): 74 s on 4 vCPUs (Intel Xeon).", "r²SCAN+SOC single point with band energies (14 atoms, 6 k-points, bands at 7 k-points): 21 s on 16 vCPUs (Intel Xeon).", "Together these used 6.1 vCPU-hours.", "Its runs, timed or not, include those on its pure end members."]}}